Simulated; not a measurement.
{"formula": "ZrO2", "space_group": "P4_2/nmc", "property": "point defect", "of": {"defect": "Co on Zr's site"}, "method": {"name": "DD-RSH-CAM supercell at one k-point, with the atoms relaxed from where r²SCAN left them after a search in PBEsol, and corrected for its size, with r²SCAN's changes of energy in a larger supercell of 144 atoms", "program": "VASP 6.6.1, with our DFT code for the band gap and the permittivities, and pydefect 0.10.1 for the correction", "known_error": "Only four levels of V to Ni in semiconductors were checked, which were 0.5 eV from measured ones on average and up to 1.2; those tests had no larger supercell and no relaxation in the hybrid. This method failed a later check on 3d metals on a host atom's site, though it would have passed without the cases in Ge. It missed 4 of 13 measured levels, and we allowed at most a fifth. With each missed one put at a band edge, it was off by 27% of the gap on average, and a guess of mid-gap by 28%. That leaves out 32 more, which it hadn't settled or hadn't been run for. Of the 8 in hosts other than Ge it missed 1, and was off by 19%, against that guess's 23%."}, "notes": ["Charges from +3 to −3 were calculated, in a supercell of 60 atoms whose images lie 9.6 Å apart. There, at one mean-value k-point, away from Γ, VASP relaxed 45 defect structures with PBEsol, and then, with r²SCAN, the best at each charge that the defect held. A relaxation stops, often at its first step in the second functional, once it is predicted to gain under 4 meV more in the first or 8 meV in the second, and that gain is counted. One that runs out of steps may have up to 50 meV left. The size correction (after Kumagai and Oba) uses a static permittivity of 18 to 75 by axis.", "Where Co has a partly filled d or f shell, its levels are less sure, since its starting structures and spins come from semilocal functionals, and a hybrid too can misplace such a shell.", "The remaining notes are on the crystal's structure and ground state.", "The gap in r²SCAN is typically 20 to 30% too narrow, by our tests."], "caution": "Some of these results are doubtful; see the notes after them.", "values": {"host_band_gap_eV": 6.66, "stable_charges": [3, 2, -1, -2], "further_charges_may_be_stable": true, "transition_levels": [{"charges": "+3/+2", "above_valence_band_eV": 0.62, "below_conduction_band_eV": 6.04}, {"charges": "+2/-1", "above_valence_band_eV": 1.97, "below_conduction_band_eV": 4.69}, {"charges": "-1/-2", "above_valence_band_eV": 2.5, "below_conduction_band_eV": 4.15}], "capture_of_a_carrier": {"charge_before": -1, "captures": "electron", "zero_phonon_line_eV": 4.15, "relaxation_energy_eV": 1.37, "mean_phonon_energy_meV": 68, "huang_rhys_factor": 20.2, "classical_barrier_to_nonradiative_capture_eV": 1.41, "emission_peak_if_radiative_eV": 2.78, "emission_width_at_300_K_eV": 0.77}}, "structure": {"origin_choice": 2, "cell": {"a": 3.601, "c": 5.228}, "sites": [["Zr", "2a", 0.75, 0.25, 0.75], ["O", "4d", 0.25, 0.25, 0.0532]], "relaxed_in": "r²SCAN", "starting_structure": "a calculated one from the Materials Project"}, "ground_state": {"method": "r²SCAN", "program": "our DFT code", "energy_above_hull_meV_per_atom": 27, "magnetic_order": "none"}, "notes_on_the_results": {"notes": ["VASP then relaxed the perfect cell and seven of the defect's structures in DD-RSH-CAM, on the same lattice. The perfect cell's atoms moved by up to 0.02 Å, which gained 0.04 eV, and the defect's structures were given the same moves beforehand. The valence-band top is the perfect cell's highest level, moved by r²SCAN's step from its k-point to the true top. The gap of 6.66 eV is DD-RSH-CAM's by our DFT code on r²SCAN's structure, plus the 0.04 eV by which relaxing widened it at the cell's k-point. DD-RSH-CAM's share of exact exchange falls from 100% at short range to 20% at long range, which is the inverse of the crystal's electronic permittivity, and is half way between at 0.3 Å. Where a band edge is made of d levels whose shell isn't full, DD-RSH-CAM's gap can be far too wide: by 1 to 3 eV in the monoxides from MnO to NiO (Liu et al., 2020, J. Phys.: Condens. Matter 32, 015502). In our tests it is 0.7 eV too wide in TiO₂, whose shell is empty, and in LiCoO₂, whose cobalt has no moment, it is 6.5 eV where HSE06 gives 4.2.", "With r²SCAN, VASP also relaxed the states that are stable or nearly so in a larger supercell, of 144 atoms whose images lie 12.7 Å apart, and corrected them likewise. That changed their energies by +0.37 eV at +3, +0.20 eV at +2, +0.11 eV at +1, +0.11 eV at 0, +0.07 eV at −1, +0.07 eV at −2 and +0.14 eV at −3. DD-RSH-CAM wasn't run in that cell, and its energies at those charges are given the same changes.", "As the Fermi level rises through the gap, the defect's charge goes from +3 to +2, then −1, then −2. (+3/+2) lies 0.62 eV above the valence-band top and 6.04 eV below the conduction-band bottom. (+2/−1) lies 1.97 eV above the valence-band top and 4.69 eV below the conduction-band bottom. It takes more than one electron at once (negative U), and there the charge +1 lies 0.92 eV higher and 0 lies 1.24 eV higher. (−1/−2) lies 2.50 eV above the valence-band top and 4.15 eV below the conduction-band bottom.", "Counting from the valence-band top, the study from r²SCAN's energies, in HSE06's gap of 5.7 eV, has (+3/0) at 1.42 eV; (0/−1) at 1.59 eV; (−1/−2) at 2.50 eV; (−2/−3) at 5.70 eV. That puts (+3/0) 4.28 eV, (0/−1) 4.11 eV, (−1/−2) 3.21 eV and (−2/−3) 0.00 eV below HSE06's conduction-band bottom.", "At a charge of −1, with four unpaired electrons and 86% of the atoms' spin on one Co, it has 6 O at 1.89 to 2.60 Å, where Zr had 8 O at 2.06 to 2.41 Å (of which 2 O are now 2.71 Å away). At a charge of −2, with three unpaired electrons and 96% of the atoms' spin on one Co, it has 8 O at 2.06 to 2.60 Å, where Zr had 8 O at 2.06 to 2.41 Å. At a charge of +2, with three unpaired electrons and 70% of the atoms' spin on one Co, it has 5 O at 1.82 to 2.05 Å, where Zr had 8 O at 2.06 to 2.41 Å (of which 3 O are now 2.65 to 2.92 Å away), and lies 0.6 Å off the site, and one O atom has moved 1.1 Å off its site, and two O have formed a bond of 1.30 Å. At a charge of +3, with two unpaired electrons and 52% of the atoms' spin on one Co, it has 7 O at 1.82 to 2.59 Å, where Zr had 8 O at 2.06 to 2.41 Å (of which 1 O is now 3.09 Å away), and lies 0.7 Å off the site, and 2 O atoms have moved 0.8 to 0.9 Å off their sites, and two O have formed a bond of 1.29 Å.", "The defect's own relaxation in DD-RSH-CAM gained 0.91 eV at +3, 1.45 eV at +2, 1.78 eV at +1, 0.04 eV at 0, 0.01 eV at −1, 0.07 eV at −2 and 0.19 eV at −3.", "At a charge of −1 the defect can capture an electron from the conduction-band bottom, which frees 4.15 eV. The atoms then move, by 2.3 amu^½ Å in mass-weighted distance, and give 1.37 eV to phonons, so the emission peaks at 2.78 eV. Of that relaxation, 0.44 eV is the correction for the cell's size, mostly for the ions' polarisation beyond it. The motion and its forces are only those within the cell. By the forces that set off that motion, the phonons' mean energy is 68 meV, and so the Huang–Rhys factor is 20. That makes the band 0.72 eV wide at half its height in the cold, and 0.77 eV at 300 K. The two states' parabolas cross 1.4 eV up, which is the classical barrier to capture without light. Any error in DD-RSH-CAM's gap passes into these energies. Stiff modes rule the phonons' mean energy, so the Huang–Rhys factor is a lower bound. This isn't the light of a transition within Co's own d or f shells, which wasn't calculated. This hybrid's light wasn't checked against measurement.", "No charge more positive than +3 was calculated, though it may reach one, so a level may be missing. Only the nearest neighbours are listed, so longer bonds may be left out.", "The functionals r²SCAN, HSE06 and DD-RSH-CAM agree that this defect can turn positive (a donor level) or negative (an acceptor level), but not on its charges: in r²SCAN it is stable at a charge of +3, 0, −1, −2 and −3; in HSE06 at +3, −1 and −2; in DD-RSH-CAM at +3, +2, −1 and −2. A level counts here however deep it is, and needn't dope the crystal. Further charges may be stable in each. The one level that can be compared is (−1/−2): r²SCAN, HSE06 and DD-RSH-CAM put it 44%, 36% and 38% of the way up their gaps, and differ by 8% of the gap. These results aren't independent: each hybrid starts from r²SCAN's structures and spins and tries no other charge, and r²SCAN takes HSE06's band edges.", "Across a series of dopants on Zr's site in this crystal, r²SCAN, HSE06 and DD-RSH-CAM mostly agree on the trend of the levels that all three give as values. Among 11 dopants, 37 pairs of those levels have the same charges and lie at least 5% of the gap apart in some functional, and all three put 35 of these pairs in the same order. That leaves out any level that one of them doesn't settle, on which they may agree less. On whether a dopant can turn positive, negative, both or neither anywhere in the gap, they agree for 9 of the 9 whose stable charges all three give.", "The remaining notes are on the crystal's structure and ground state.", "The crystal lies 27 meV per atom above another structure of this formula, a measured one (COD 2300296) in space group P2_1/c."]}, "run_times": {"this_property": ["Our DFT code, r²SCAN DFPT permittivity and Born charges with their ground state (6 atoms, 150 k-points, further k-points of its own for the field's response): 7 s on 4 vCPUs (AMD EPYC).", "Our DFT code, RPA@r²SCAN dielectric matrix at one q-point with its ground state (6 atoms, 8 k-points, 609 empty bands, 150 eV screening cutoff): 5 s on 4 vCPUs (AMD EPYC).", "Our DFT code, DD-RSH-CAM single point (6 atoms, 72 k-points): 10 s on 16 vCPUs (AMD EPYC).", "Our DFT code, DD-RSH-CAM's screened stand-in single point with band energies (6 atoms, 72 k-points, bands at 4 k-points): 15 s on 16 vCPUs (AMD EPYC).", "Our DFT code, r²SCAN single point (6 atoms, 150 k-points): 6 s on 4 vCPUs (Intel Xeon).", "Our DFT code, HSE06 single point with band energies (6 atoms, 72 k-points, bands at 4 k-points): 11 s on 16 vCPUs (AMD EPYC).", "Our DFT code, r²SCAN single point with band energies (6 atoms, 256 k-points, bands at 4 k-points): 9 s on 4 vCPUs (Intel Xeon).", "Our DFT code, r²SCAN DFPT Γ-point phonons, permittivity and Born charges with their ground state (6 atoms, 150 k-points, further k-points of its own for the field's response): 19 s on 4 vCPUs (AMD EPYC).", "pydefect, finite-size charge corrections, 62 runs: 1 to 3 s each on 4 vCPUs, summing to 2.2 min.", "Its runs, timed or not, include those on the perfect crystal, and the semilocal search for the defect's structures."]}}